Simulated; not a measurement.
{"reaction": "[Fe(C₂H₃O₂)₂(H₂O)₄]⁺ + C₂H₃O₂⁻ ⇌ [Fe(C₂H₃O₂)₃(H₂O)₃] + H₂O", "what": "Binding of C₂H₃O₂⁻, to give Fe(III) with 3 × acetate, at a net charge of 0", "ligand": {"name": "acetate", "as_a_neutral_molecule": "C₂H₄O₂", "SMILES_without_its_movable_protons,_and_with_its_donors_numbered": "[O-:1]C(C)=[O:2]"}, "about": "An equilibrium in water at 25 °C and infinite dilution, of the sort that decides what wet etches, cleans and polishes dissolve and keep in solution. A complex here has one central atom, and is given in its lowest form found, with whatever number of bound waters that has. Ions and ligands are crossed to fill series, so many of these species would really precipitate, polymerise or react further, or form too slowly to be seen, and none of that is considered.", "series": ["Binding of C₂H₃O₂⁻, to give M(III) with 3 × acetate, at a net charge of 0", "Binding of L, with a charge of −1, to give Fe(III) with 3 × L, at a net charge of 0", "Binding of C₂H₃O₂⁻, to give Fe(III) with n × acetate, at a net charge of +3 − n"], "method": {"solvent": "There are two models of the water, both inside a continuum. The fuller one gives each solute 12 explicit outer waters, beyond any that are bound to its centre. The other has no outer waters. The continuum has no hydrogen bonds, and hydrates small or highly charged ions too weakly, so without outer waters a reaction that neutralises charge is often too favourable by many powers of ten.", "structures": "The learned potential OrbMol-v2, with a cheap continuum and corrections from DFT, searched the number of bound waters, the donors, the protons' places, the shape and the conformation. The lowest forms were then relaxed in B3LYP-D4 by PySCF, in C-PCM water with SMD's radii, with def2-SVP on H to F, def2-TZVP on heavier atoms (less the main groups' f functions), and diffuse functions on N, chalcogens and halogens. They were ranked by their free energy in ωB97M-V, the main method, less 8 kJ/mol for each bound water, which is our estimate of its gain from outer waters. The lowest was given outer waters, as were any close second and any likely form with one or two more bound waters, which may last only among outer ones. The lowest of those was then taken, by that method and the potential's vibrations, or by DFT's own where those were in doubt. It's used in every method. The model with no outer waters uses the form from which that cluster was begun, which needn't be its own lowest. Except under its clusters, a species is described below as it is with no outer waters.", "outer_waters": "The learned potential searched about 250 arrangements of the outer waters on that form, and B3LYP-D4 relaxed the whole of the likeliest cluster in which the solute keeps its protons and ligands. Its vibrations are from one-sided differences of DFT's forces, less the potential's estimate of their anharmonic error. A solute X has the chemical potential of X(H₂O)₁₂, less that of (H₂O)₁₂ at a twelfth of the liquid's concentration. One minimum so stands for the liquid's many arrangements. Bound waters may come off as it relaxes, which leaves more than 12 outer ones, and those further ones are subtracted at water's own chemical potential. The solute's conformation isn't searched again among the waters, so it may keep an inner hydrogen bond that they would really open. A free ligand, or an ion with only water's ligands, usually has the mean of two or three independent searches. Any CCSD(T) value with outer waters is ωB97M-V's, plus what CCSD(T) changes in the reaction without them, in which each proton is for this counted as H₃O⁺ less H₂O. There is none if a species has another form among the waters.", "free_energies": "All methods share the terms for nuclear motion: a rigid rotor with B3LYP-D4's unscaled harmonic vibrations, from differences of its forces, with Grimme's free-rotor entropy for modes under about 100 cm⁻¹. Small imaginary wavenumbers, which waters' nearly free turns often give, count as real. The terms include the spin's multiplicity and the symmetry number, which for a complex and its clusters is that of its donors on the nearest ideal polyhedron, halved if it's chiral and its ligand isn't. A linear complex has the whole molecule's, if that is larger. Other forms, conformers and orbital degeneracy aren't counted. Solutes are at 1 mol/L, and water is the pure liquid.", "stand_ins": "So it searched again, with a closed-shell element standing in for the centre, for the forms of [Fe(C₂H₃O₂)₂(H₂O)₄]⁺, and for the forms of [Fe(C₂H₃O₂)₃(H₂O)₃]. DFT relaxed both results with the real element, and the second was taken if it was clearly lower or a new form.", "energies": "Final energies are single points by PySCF, in the def2-TZVPD basis with density fitting, in SMD's continuum of water at 25 °C, with SMD18's radii for Br and I and at least 2 Å for each metal. Elements past Kr have def2's scalar-relativistic core potentials, and there is no other relativity, no spin–orbit coupling and no counterpoise correction. The second continuum is C-PCM, with 1.2 times the van der Waals radii (1.32 Å for H, and at least 2.4 Å for metals) and no surface tensions. The values in a vacuum are on the same structures. There most ions with two or more negative charges don't bind their last electrons, which only the basis holds in. Open shells are unrestricted. Several fillings of the centre's open shell were tried where its levels lie close.", "water": "With outer waters, a water molecule's chemical potential is the step from (H₂O)₁₂ to (H₂O)₁₃, by the means of about 16 searches of each. Without them, it's that of one molecule in the continuum, at 55.34 mol/L.", "properties": "Charges, spins and Wiberg's bond orders are of ωB97M-V's orbitals in SMD, in intrinsic atomic orbitals that are built on the free atoms' Hartree–Fock orbitals. The frontier levels are that calculation's too, where the lowest empty one is often a diffuse state, and the dipole is about the centre of mass.", "tests": "Of 464 species that were searched again with twice the starts, 13 came out over 14 kJ/mol lower with outer waters, which is 2.5 powers of ten in a constant, and 13 as much higher. The largest fall was 25 kJ/mol. Of 925 searches of outer waters on ions that had several, 1 ended over 25 kJ/mol above their middle one, or the lower of two. Such a stray is left out, but wouldn't be noticed in a complex with a ligand, which nearly always has only one. In 189 reactions with no outer waters, ωB97M-V/def2-QZVPPD was 2.9 kJ/mol from the main method on average (4.2% of their free energies' mean size). In 189 reactions with no outer waters, ωB97M-V by Psi4 was 0.9 kJ/mol from the main method on average (1.3% of their free energies' mean size).", "runs": "The runs below include those on rival forms, whose warnings needn't apply to the forms that are used."}, "results": [{"model": "with 12 outer waters", "equation": "[Fe(C₂H₃O₂)₂(H₂O)₄]⁺ + C₂H₃O₂⁻ ⇌ [Fe(C₂H₃O₂)₃(H₂O)₃] + H₂O", "known_error": "Against 553 binding constants that were measured, or follow from measured constants, ωB97M-V's values with 12 outer waters were 2.5 powers of ten off on average (50% of their mean size), with a mean error of +1.8. The other methods' average misses were: PBE0-D3(BJ) 3.3, r²SCAN-D4 2.9, CCSD(T) 2.5 (on 131). Between like-charged cases that differ only in the ion or the ligand, the 2741 changes were off by 67% of their measured mean size, and 92% of the 1754 of a power of ten or more had the right sign. Within one oxidation state, the 2708 changes were off by 67% of their measured mean size, and 92% of the 1736 of a power of ten or more had the right sign. The check of ωB97M-V, whose marks were 2 powers of ten, 50% and 85%, was missed. For the 270 with a ligand that we class, like this one, as binding by one donor, the mean error was +0.3, with a standard deviation of 1.9. For the 47 with this case's charges, the mean error was +0.0, with a standard deviation of 2.1. For the 19 with this ion, the mean error was +2.4, with a standard deviation of 4.2. For the 17 with this ligand, the mean error was +0.6, with a standard deviation of 1.3.", "scatter": "Independent searches of one solute's outer waters scatter by about 6 kJ/mol, which here is a standard deviation of about 1.5 in the value.", "log₁₀ K of binding": {"ωB97M-V": 3.1, "PBE0-D3(BJ)": 3.5, "r²SCAN-D4": 2.8}, "agreement": "The 3 methods agree in sign, and span 0.7, or 23% of ωB97M-V's value. They share the structures and the model of the water, whose errors aren't in that spread."}, {"model": "with no outer waters", "equation": "[Fe(C₂H₃O₂)₂(H₂O)₄]⁺ + C₂H₃O₂⁻ ⇌ [Fe(C₂H₃O₂)₃(H₂O)₃] + H₂O", "known_error": "Against 553 binding constants that were measured, or follow from measured constants, ωB97M-V's values with no outer waters were 9.3 powers of ten off on average (185% of their mean size), with a mean error of +9.3. The other methods' average misses were: PBE0-D3(BJ) 10.0, r²SCAN-D4 10.1, LC-ωPBE-D3(BJ) 10.4, CCSD(T) 9.1 (on 188). Between like-charged cases that differ only in the ion or the ligand, the 2741 changes were off by 121% of their measured mean size, and 93% of the 1754 of a power of ten or more had the right sign. Within one oxidation state, the 2708 changes were off by 120% of their measured mean size, and 93% of the 1736 of a power of ten or more had the right sign. The check of ωB97M-V, whose marks were 2 powers of ten, 50% and 85%, was missed. For the 270 with a ligand that we class, like this one, as binding by one donor, the mean error was +6.9, with a standard deviation of 5.1. For the 47 with this case's charges, the mean error was +7.4, with a standard deviation of 4.2. For the 19 with this ion, the mean error was +18.2, with a standard deviation of 9.7. For the 17 with this ligand, the mean error was +5.8, with a standard deviation of 2.4.", "log₁₀ K of binding": {"ωB97M-V": 9.8, "PBE0-D3(BJ)": 10.2, "r²SCAN-D4": 11.0, "LC-ωPBE-D3(BJ)": 9.8}, "agreement": "The 4 methods agree in sign, and span 1.2, or 12% of ωB97M-V's value. They share the structures and the model of the water, whose errors aren't in that spread.", "in_another_continuum": {"ωB97M-V in C-PCM": 14.9}}], "free_energy's_parts_kJ_per_mol": {"ωB97M-V energy in a vacuum": -580.3, "ωB97M-V SMD solvation": 500.0, "B3LYP-D4 nuclear motion, with spin and symmetry": 24.2, "total with no outer waters": -56.1, "ωB97M-V change to the model with outer waters": 38.5, "total with 12 outer waters": -17.6}, "species": [{"species": "[Fe(C₂H₃O₂)₂(H₂O)₄]⁺", "spin": "sextet", "spins_tried": ["sextet"], "ωB97M-V_⟨S²⟩": 8.755, "coordination_number": 6, "shape": "octahedral", "opposite_each_other": ["H₂O and H₂O", "H₂O and H₂O", "carboxyl O of C₂H₃O₂ and carboxyl O of C₂H₃O₂"], "bonds_to_the_centre": [{"donor": "carboxyl O of C₂H₃O₂", "B3LYP-D4_lengths_Å": [1.949, 1.95], "ωB97M-V_bond_orders": [0.36, 0.36]}, {"donor": "H₂O", "B3LYP-D4_lengths_Å": [2.071, 2.077, 2.101, 2.109], "ωB97M-V_bond_orders": [0.25, 0.25, 0.21, 0.2]}], "ωB97M-V_charges_e": {"Fe": 1.95, "C₂H₃O₂, on average": -0.64, "H₂O, on average": 0.08}, "ωB97M-V_spin_on_the_centre": 4.36, "most_positive_proton": {"on": "O", "ωB97M-V_charge_e": 0.447, "B3LYP-D4_bond_length_Å": 0.973}, "ωB97M-V_levels_eV": {"highest filled": -10.693, "lowest empty": -1.7}, "ωB97M-V_dipole_D": 10.89, "ωB97M-V_SMD_solvation_energy_kJ_per_mol": -320.6, "B3LYP-D4_zero_point_energy_kJ_per_mol": 525.7, "symmetry_number": 8, "searched": {"relaxations by the learned potential": 880, "constitutions ranked by DFT": 99, "forms that DFT began to relax": 18}, "other_forms": [{"form": "[Fe(C₂H₃O₂)₂(H₂O)₃]⁺", "spin": "sextet", "shape": "pentagonal bipyramidal", "donors": {"carboxyl O of C₂H₃O₂": 4, "H₂O": 3}, "free_energy_above_it_with_no_outer_waters_kJ_per_mol": {"ωB97M-V": -7.2, "PBE0-D3(BJ)": 7.0, "r²SCAN-D4": -3.2, "LC-ωPBE-D3(BJ)": -1.2}}, {"form": "[Fe(C₂H₃O₂)₂(H₂O)₃]⁺", "spin": "sextet", "shape": "octahedral", "donors": {"carboxyl O of C₂H₃O₂": 3, "H₂O": 3}, "free_energy_above_it_with_no_outer_waters_kJ_per_mol": {"ωB97M-V": 1.7, "PBE0-D3(BJ)": 4.2, "r²SCAN-D4": 4.1, "LC-ωPBE-D3(BJ)": -0.7}}], "forms_compared_with_outer_waters": {"about": "Each is from its own search, and as DFT left it. Their free energies are by ωB97M-V and the learned potential's vibrations, and are unsure by about 10 kJ/mol. ", "forms": [{"form": "[Fe(C₂H₃O₂)₂(H₂O)₄]⁺", "spin": "sextet", "shape": "octahedral", "donors": {"carboxyl O of C₂H₃O₂": 2, "H₂O": 4}, "free_energy_kJ_per_mol": 0}, {"form": "[Fe(C₂H₃O₂)₂(H₂O)₃]⁺", "spin": "sextet", "shape": "pentagonal bipyramidal", "donors": {"carboxyl O of C₂H₃O₂": 4, "H₂O": 3}, "free_energy_kJ_per_mol": 4}]}, "its_clusters_with_outer_waters": [{"hydrogen_bonds_given_to_the_outer_waters": 6, "hydrogen_bonds_taken_from_them": 5, "ωB97M-V_charge_on_them_e": 0.34, "B3LYP-D4_bonds_to_the_centre_Å": {"carboxyl O of C₂H₃O₂": [1.982, 1.999], "H₂O": [2.047, 2.051, 2.081, 2.108]}, "ωB97M-V_chemical_potential_less_that_with_no_outer_waters_kJ_per_mol": -32.9}]}, {"species": "C₂H₃O₂⁻", "spin": "singlet", "ωB97M-V_most_negative_donor's_charge_e": -0.8, "ωB97M-V_levels_eV": {"highest filled": -9.431, "lowest empty": 1.207}, "ωB97M-V_dipole_D": 5.56, "ωB97M-V_SMD_solvation_energy_kJ_per_mol": -301.2, "B3LYP-D4_zero_point_energy_kJ_per_mol": 126.5, "symmetry_number": 1, "searched": {"relaxations by the learned potential": 132, "constitutions ranked by DFT": 1, "forms that DFT began to relax": 1}, "its_clusters_with_outer_waters": [{"hydrogen_bonds_given_to_the_outer_waters": 0, "hydrogen_bonds_taken_from_them": 5, "ωB97M-V_charge_on_them_e": -0.38, "ωB97M-V_chemical_potential_less_that_with_no_outer_waters_kJ_per_mol": -10.3}, {"hydrogen_bonds_given_to_the_outer_waters": 0, "hydrogen_bonds_taken_from_them": 6, "ωB97M-V_charge_on_them_e": -0.39, "ωB97M-V_chemical_potential_less_that_with_no_outer_waters_kJ_per_mol": -15.6}, {"hydrogen_bonds_given_to_the_outer_waters": 0, "hydrogen_bonds_taken_from_them": 5, "ωB97M-V_charge_on_them_e": -0.39, "ωB97M-V_chemical_potential_less_that_with_no_outer_waters_kJ_per_mol": -14.6}]}, {"species": "[Fe(C₂H₃O₂)₃(H₂O)₃]", "spin": "sextet", "spins_tried": ["sextet"], "ωB97M-V_⟨S²⟩": 8.755, "coordination_number": 6, "shape": "octahedral", "opposite_each_other": ["H₂O and H₂O", "H₂O and carboxyl O of C₂H₃O₂", "carboxyl O of C₂H₃O₂ and carboxyl O of C₂H₃O₂"], "bonds_to_the_centre": [{"donor": "carboxyl O of C₂H₃O₂", "B3LYP-D4_lengths_Å": [1.972, 1.985, 1.993], "ωB97M-V_bond_orders": [0.34, 0.33, 0.32]}, {"donor": "H₂O", "B3LYP-D4_lengths_Å": [2.092, 2.093, 2.122], "ωB97M-V_bond_orders": [0.23, 0.23, 0.21]}], "ωB97M-V_charges_e": {"Fe": 1.93, "C₂H₃O₂, on average": -0.66, "H₂O, on average": 0.02}, "ωB97M-V_spin_on_the_centre": 4.35, "most_positive_proton": {"on": "O", "ωB97M-V_charge_e": 0.431, "B3LYP-D4_bond_length_Å": 0.972}, "ωB97M-V_levels_eV": {"highest filled": -10.458, "lowest empty": -1.307}, "ωB97M-V_dipole_D": 2.94, "ωB97M-V_SMD_solvation_energy_kJ_per_mol": -91.0, "B3LYP-D4_zero_point_energy_kJ_per_mol": 596.0, "symmetry_number": 2, "searched": {"relaxations by the learned potential": 528, "constitutions ranked by DFT": 60, "forms that DFT began to relax": 18}, "other_forms": [{"form": "[Fe(C₂H₃O₂)₃(H₂O)]", "spin": "sextet", "shape": "octahedral", "donors": {"carboxyl O of C₂H₃O₂": 5, "H₂O": 1}, "free_energy_above_it_with_no_outer_waters_kJ_per_mol": {"ωB97M-V": -3.7, "PBE0-D3(BJ)": 2.2, "r²SCAN-D4": 1.6, "LC-ωPBE-D3(BJ)": -6.6}}, {"form": "[Fe(C₂H₃O₂)₃(H₂O)₂]", "spin": "sextet", "shape": "pentagonal bipyramidal", "donors": {"carboxyl O of C₂H₃O₂": 5, "H₂O": 2}, "free_energy_above_it_with_no_outer_waters_kJ_per_mol": {"ωB97M-V": 9.1, "PBE0-D3(BJ)": 19.5, "r²SCAN-D4": 12.1, "LC-ωPBE-D3(BJ)": 11.7}}], "B3LYP-D4_harmonic_wavenumbers_cm⁻¹": "21 27 36 43 45 49 68 70 77 97 108 131 146 171 176 179 190 196 203 235 239 279 286 314 326 347 366 430 442 447 516 522 532 610 610 612 646 653 656 664 671 675 929 932 933 1013 1019 1021 1025 1033 1037 1045 1046 1046 1328 1332 1340 1397 1401 1405 1408 1409 1422 1422 1422 1426 1547 1559 1562 1608 1614 1618 2921 2946 2996 3046 3046 3046 3127 3127 3128 3167 3167 3169 3779 3782 3785", "B3LYP-D4_atoms_Å": "Fe 0.000 0.000 0.000; O -0.309 -1.423 -1.330; C -0.272 -1.471 -2.622; C -0.634 -2.797 -3.236; O 0.044 -0.492 -3.329; H 0.051 -3.570 -2.855; H -1.651 -3.077 -2.919; H -0.581 -2.755 -4.330; O -1.895 0.617 -0.045; C -2.912 0.470 0.735; C -4.165 1.198 0.325; O -2.881 -0.231 1.770; H -3.952 2.277 0.256; H -4.979 1.022 1.038; H -4.466 0.861 -0.679; O 1.890 -0.543 0.276; C 2.826 -0.200 1.098; C 4.109 -0.983 0.989; O 2.697 0.718 1.934; H 4.505 -0.888 -0.034; H 4.853 -0.630 1.713; H 3.897 -2.050 1.159; O -0.514 -1.237 1.606; O 0.529 1.313 -1.542; O 0.356 1.635 1.305; H -1.447 -0.937 1.859; H 0.052 -1.130 2.388; H 0.368 0.764 -2.376; H -0.034 2.102 -1.605; H 1.255 1.418 1.708; H -0.279 1.699 2.036", "forms_compared_with_outer_waters": {"about": "Each is from its own search, and as DFT left it. Their free energies are by ωB97M-V and the learned potential's vibrations, and are unsure by about 10 kJ/mol. ", "forms": [{"form": "[Fe(C₂H₃O₂)₃(H₂O)₃]", "spin": "sextet", "shape": "octahedral", "donors": {"carboxyl O of C₂H₃O₂": 3, "H₂O": 3}, "free_energy_kJ_per_mol": 0}, {"form": "[Fe(C₂H₃O₂)₃(H₂O)]", "spin": "sextet", "shape": "pentagonal bipyramidal", "donors": {"carboxyl O of C₂H₃O₂": 6, "H₂O": 1}, "free_energy_kJ_per_mol": 17}]}, "its_clusters_with_outer_waters": [{"hydrogen_bonds_given_to_the_outer_waters": 3, "hydrogen_bonds_taken_from_them": 6, "ωB97M-V_charge_on_them_e": 0.02, "B3LYP-D4_bonds_to_the_centre_Å": {"carboxyl O of C₂H₃O₂": [2.009, 2.025, 2.039], "H₂O": [2.026, 2.06, 2.075]}, "ωB97M-V_chemical_potential_less_that_with_no_outer_waters_kJ_per_mol": -16.9}], "the_first_cluster's_B3LYP-D4_atoms_Å": "Fe 0.000 0.000 0.000; O -0.192 -1.612 -1.210; C -0.146 -1.763 -2.490; C -0.606 -3.091 -3.027; O 0.267 -0.869 -3.263; H 0.109 -3.866 -2.709; H -1.584 -3.352 -2.595; H -0.664 -3.075 -4.122; O -1.915 0.524 -0.308; C -2.968 0.562 0.422; C -4.208 1.118 -0.226; O -2.990 0.158 1.614; H -4.006 2.146 -0.565; H -5.057 1.110 0.466; H -4.445 0.522 -1.121; O 1.898 -0.542 0.509; C 2.883 0.141 0.991; C 4.182 -0.593 1.189; O 2.781 1.345 1.318; H 4.353 -1.314 0.378; H 5.019 0.112 1.266; H 4.110 -1.158 2.133; O -0.659 -1.056 1.599; O 0.670 1.102 -1.607; O 0.218 1.794 1.020; H -1.548 -0.708 1.866; H -0.124 -1.342 2.398; H 0.599 0.478 -2.386; H 0.096 1.899 -1.819; H 1.189 1.821 1.247; H -0.304 1.852 1.878; O -4.321 -2.255 2.068; H -4.831 -2.202 2.890; H -3.928 -1.362 1.957; O -0.413 -4.012 0.314; H 0.453 -3.883 0.758; H -0.491 -3.202 -0.231; O 0.768 -1.995 3.604; H 1.368 -2.503 3.013; H 0.164 -2.665 4.019; O 0.651 0.543 4.743; H 1.477 1.033 4.521; H 0.775 -0.353 4.361; O -1.432 0.031 -5.244; H -0.767 -0.344 -4.623; H -0.912 0.460 -5.940; O -2.339 -4.210 2.282; H -1.680 -4.086 1.555; H -3.010 -3.498 2.171; O 2.003 -3.180 1.436; H 2.033 -2.310 0.979; H 2.875 -3.580 1.299; O -1.204 1.857 3.248; H -0.604 1.327 3.836; H -1.909 1.250 2.960; O -0.928 3.128 -2.178; H -0.513 3.805 -2.733; H -1.624 2.709 -2.751; O -0.978 -3.821 4.584; H -1.589 -3.438 5.232; H -1.524 -3.968 3.764; O -2.787 1.814 -3.652; H -3.344 2.365 -4.222; H -2.319 1.196 -4.268; O 2.919 1.988 4.026; H 3.004 1.783 3.069; H 3.741 1.663 4.424"}], "run_times": ["a search by a learned potential (OrbMol-v2, with a cheap continuum), with single points by B3LYP-D4 in C-PCM water in PySCF (27 atoms): 606 s on 16 vCPUs (AMD EPYC).", "relaxation of the likeliest forms by B3LYP-D4 in C-PCM water, in PySCF, 5 runs (24 to 31 atoms): 284 to 2,009 s each on 16 vCPUs (AMD EPYC, Intel Xeon).", "a search by a learned potential (OrbMol-v2, with a cheap continuum), with single points and forces by B3LYP-D4 in C-PCM water in PySCF, 3 runs (27 to 31 atoms): 608 to 1,428 s each on 16 vCPUs (AMD EPYC).", "a search by a learned potential (OrbMol-v2, with a cheap continuum and a closed-shell stand-in for the centre), with single points and forces by B3LYP-D4 in C-PCM water in PySCF, 2 runs (27 to 31 atoms): 665 to 1,722 s each on 16 vCPUs (AMD EPYC).", "a search by a learned potential (OrbMol-v2, with a cheap continuum), with single points by B3LYP-D4 in C-PCM water in PySCF, 2 runs (3 to 7 atoms): 18 to 34 s each on 8 vCPUs (AMD EPYC, Intel Xeon).", "relaxation of the likeliest forms by B3LYP-D4 in C-PCM water, in PySCF, 2 runs (3 to 7 atoms): 17 to 29 s each on 4 vCPUs (AMD EPYC).", "vibrations by B3LYP-D4 in C-PCM water, in PySCF, 2 runs (3 to 7 atoms): 5 to 31 s each on 4 vCPUs (AMD EPYC).", "def2-TZVPD single points in PySCF, in four functionals in SMD water, and in ωB97M-V also in C-PCM and a vacuum, 6 runs (3 to 24 atoms): 11 to 1,586 s each on 4 vCPUs (AMD EPYC, Intel Xeon).", "def2-TZVPD single points in PySCF, in four functionals in SMD water, and in ωB97M-V also in C-PCM and a vacuum, 7 runs (25 to 31 atoms): 666 to 1,577 s each on 8 vCPUs (AMD EPYC).", "vibrations by B3LYP-D4 in C-PCM water, in PySCF, 5 runs (24 to 27 atoms): 822 to 1,271 s each on 16 vCPUs (AMD EPYC, Intel Xeon).", "a search of outer waters by a learned potential (OrbMol-v2, with a cheap continuum), 7 runs (43 to 67 atoms): 577 to 1,776 s each on 32 vCPUs (AMD EPYC).", "relaxation with outer waters by B3LYP-D4 in C-PCM water, in PySCF, 4 runs (60 to 67 atoms): 1,008 to 1,854 s each on 32 vCPUs (AMD EPYC, Intel Xeon).", "def2-TZVPD single points in PySCF, in three functionals in SMD water, 3 runs (60 to 63 atoms): 1,329 to 2,463 s each on 32 vCPUs (AMD EPYC, Intel Xeon).", "vibrations with outer waters by B3LYP-D4 in C-PCM water, in PySCF, 15 runs (43 to 67 atoms): 1,061 to 5,284 s each on 32 vCPUs (AMD EPYC, Intel Xeon).", "relaxation with outer waters by B3LYP-D4 in C-PCM water, in PySCF, 3 runs (43 atoms): 378 to 845 s each on 16 vCPUs (AMD EPYC).", "def2-TZVPD single points in PySCF, in three functionals in SMD water, 3 runs (43 atoms): 897 to 1,159 s each on 8 vCPUs (AMD EPYC).", "vibrations by B3LYP-D4 in C-PCM water, in PySCF, 2 runs (28 to 31 atoms): 856 to 1,566 s each on 32 vCPUs (AMD EPYC, Intel Xeon).", "def2-TZVPD single points in PySCF, in three functionals in SMD water (67 atoms): 1,906 s on 60 vCPUs (Intel Xeon)."]}